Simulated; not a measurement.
{"material": "amorphous GeO₂", "defect": "Ag in place of Ge", "method": "These results are calculated by density functional theory, in the hybrid HSE06 unless a key names another functional. The film is modelled by 6 periodic cells, with no surface, which were chosen from 11 for a low energy and a wide gap. First the learned potential PET-MAD-S 1.6 quenched them from the melt at about 60 K/ps, with springs to keep hot anions from pairing. r²SCAN then aged each by keeping whichever of over 100 local disturbances lowered it, and r²SCAN+rVV10 relaxed it to zero stress. Plain r²SCAN then relaxed its atoms once more. Each site is a random Ge atom of a cell. The film only relaxes about the defect, and isn't melted or annealed with it, so an impurity that was there during growth may be bonded otherwise. Our plane-wave PAW DFT code relaxed each charge at fixed volume and spin, first in r²SCAN (500 eV) from distorted starts and from the neighbouring charges' structures, and then in HSE06 (450 eV) from the best of those, at the k-point (¼, ¼, ¼), with Γ too for the band edges. Spin–orbit coupling and zero-point motion are left out. Charged cells have Kumagai and Oba's correction, and vertical levels that of Gake et al., both in our own code, with the film's dielectric constants from perturbation theory in r²SCAN, at Γ in one to three of its cells.", "known_error": "In our tests, mostly on vacancies, H and main-group guests in oxides and nitrides, a site's thermodynamic level in HSE06 moved by 0.05 eV in VASP at the same structures (root mean square), by 0.2 in a cell four times as large, and by 0.2 with 60% more starts, which moved a mean of six sites by 0.1. Most hardly moved, and a few by 1 eV or more. Those starts moved HSE06's vertical levels by 0.4 eV, and formation energies in both HSE06 and r²SCAN by 0.2, apart from two sites in Si₃N₄. Where we compared them, HSE06's gaps of such cells lay from about 1.5 eV under measured ones (SiO₂ and AlN) to about 1 over (Nb₂O₅), so whether a level near an edge is in a real film's gap isn't settled.", "check_against_measurements": "In HSE06, eleven vertical levels in amorphous oxides were 0.9 eV from measured absorption, photoemission and detrapping energies (root mean square), which misses our bar of 0.6, though an absorption also has the attraction that these leave out. The error in a change was 1.2 eV, against 2.1 for predicting none. HSE06's thermodynamic levels in two silicate glasses failed against redox potentials in melts: under 80% of pairs were in order, and changes were worse than predicting none. A melt compensates each charge and these cells don't, and the errors follow the defect's charge, by about 1 eV for each unit.", "definitions": "A level is the Fermi level at which two relaxed charges are equal in energy, whatever barrier lies between them. A vertical level keeps the atoms of its first charge, and has no attraction between electron and hole. Each method's edges are its own highest filled and lowest empty levels of the same cell with nothing added. They can be tail states, and they and the film's own traps can lie on the miscoordinated atoms that a fast quench leaves. U is the level at which a charge gains an electron less that at which it loses one. It is given only at sites where every carrier is on or beside the defect, and the spin on the Ag changes in both steps with no bond between anions made or broken, so its mean needn't be the difference of the mean levels. A carrier counts as spread if under about half of it lies in a sphere of 15 atoms' volume. So small a cell can't hold a shallow, hydrogen-like state. A state with no unpaired electron is spin-restricted. Each method has its own state of each charge, which is the lowest that it found, except that one with a spread carrier has to be 0.7 eV lower to count, and one with a carrier trapped elsewhere 0.5 eV. Charges that weren't tried can be lower, as the film itself can trap further carriers. A bond is any contact within 0.45 Å of the covalent radii's sum that no third atom bridges at over 80°. Formation energies have the Fermi level at the method's own valence edge, and exchange atoms with fcc Ag and Ge. They leave out what the glass itself gained, where undoing the defect shows a gain. If the Ag held all the change, its formal valence would be the charge plus 4. An atom's spin or share is that in its Voronoi cell.", "charges_tried": ["0", "−1", "−2"], "charges_left_out_as_too_large_for_the_cell": ["−3"], "site": "3 of 6", "place_angstrom": [0.75, 2.35, 8.6], "bonds_of_the_Ge_that_was_there_in_r2scan": "O at 1.75, O at 1.75, O at 1.75, O at 1.76 Å", "the_host_cells_atoms_by_number_of_bonds_in_r2scan": {"Ge": {"4": 36}, "O": {"2": 72}}, "structure_before_relaxing_made_from_the_r2scan_host": {"lattice_angstrom": [[11.871, 0.337, -0.143], [0.337, 11.503, -0.163], [-0.143, -0.163, 11.832]], "positions_angstrom": {"Ge1": [6.49, 5.72, 2.57], "Ge2": [10.63, 5.95, 10.09], "Ge3": [8.64, 4.11, 6.23], "Ge4": [8.66, 0.97, 2.35], "Ge5": [1.53, 6.76, 9.7], "Ge6": [4.38, 7.47, 6.93], "Ge7": [7.07, 1.89, 9.2], "Ge8": [2.0, 2.02, 1.75], "Ge9": [11.28, 3.76, 1.53], "Ge10": [10.43, 9.79, 6.23], "Ge11": [10.94, 9.11, 3.03], "Ge12": [4.74, 0.14, 9.96], "Ge13": [5.95, 2.52, 6.36], "Ge14": [2.96, 2.74, 10.77], "Ge15": [10.2, 1.43, 7.1], "Ge16": [7.87, 9.61, 2.32], "Ge17": [10.35, 2.69, 4.35], "Ge18": [2.46, -0.08, 8.07], "Ge19": [8.98, 5.79, 0.71], "Ge20": [9.36, 3.16, 10.89], "Ge21": [9.09, 7.11, 7.65], "Ge22": [11.99, 11.28, 1.02], "Ge23": [6.32, 7.17, 9.45], "Ge24": [1.17, 9.81, 10.39], "Ge25": [5.7, 9.36, 11.66], "Ge26": [5.48, 4.32, 10.56], "Ge27": [6.53, 2.87, 1.51], "Ge28": [1.08, 4.96, 7.02], "Ge29": [4.41, 2.28, 3.77], "Ge30": [5.75, 7.99, 4.33], "Ge31": [1.73, 9.08, 6.42], "Ge32": [0.99, 6.77, 4.46], "Ge33": [3.48, 6.62, 2.73], "Ge34": [3.84, 4.47, 5.81], "Ge35": [3.2, 8.12, 0.17], "O36": [11.49, 7.48, 3.33], "O37": [11.06, 1.67, 5.58], "O38": [2.1, 1.61, 7.77], "O39": [6.76, 9.13, 3.55], "O40": [5.52, 8.43, 6.01], "O41": [2.46, 7.19, 1.43], "O42": [9.08, 2.77, 7.31], "O43": [4.82, 8.44, 0.72], "O44": [2.28, 10.72, 6.39], "O45": [10.09, 0.27, 1.73], "O46": [4.38, 3.99, 4.21], "O47": [9.88, 4.24, 5.01], "O48": [7.93, 7.46, 8.9], "O49": [0.08, 3.75, 7.76], "O50": [7.67, 6.58, 1.54], "O51": [3.05, 7.05, 10.5], "O52": [8.33, 4.36, -0.11], "O53": [6.54, 6.42, 4.16], "O54": [0.44, 5.8, 10.69], "O55": [4.79, 3.66, 7.03], "O56": [0.74, 8.33, 9.57], "O57": [7.11, 3.57, 5.57], "O58": [8.68, 1.9, 9.9], "O59": [10.59, 2.71, 0.29], "O60": [4.82, 10.84, 11.33], "O61": [4.43, 10.92, 8.32], "O62": [7.86, 1.84, 1.06], "O63": [2.23, 5.81, 3.68], "O64": [4.19, 7.98, 3.56], "O65": [1.06, 0.57, 1.58], "O66": [0.29, 6.03, 5.89], "O67": [5.19, 6.67, 8.23], "O68": [9.32, 8.48, 6.59], "O69": [6.66, 1.46, 7.54], "O70": [6.44, 0.49, 10.02], "O71": [2.78, 1.84, 3.31], "O72": [0.3, 9.51, 2.17], "O73": [10.33, 5.21, 1.71], "O74": [7.35, 9.62, 0.65], "O75": [1.84, 11.0, 9.33], "O76": [2.95, 8.32, 7.47], "O77": [11.46, 2.91, 3.05], "O78": [10.56, 6.72, 8.52], "O79": [6.13, 5.95, 10.69], "O80": [3.72, 4.3, 10.41], "O81": [9.85, 11.31, 6.92], "O82": [3.98, 1.7, 9.82], "O83": [1.92, 5.91, 8.23], "O84": [11.67, 10.81, 11.13], "O85": [1.7, 8.34, 4.85], "O86": [10.59, 10.02, 4.5], "O87": [3.21, 2.17, 0.51], "O88": [3.9, 6.21, 5.83], "O89": [6.46, 3.53, 9.34], "O90": [1.13, 3.53, 1.41], "O91": [9.57, 6.65, 11.31], "O92": [7.99, 11.25, 2.85], "O93": [11.98, 9.39, 6.93], "O94": [5.69, 3.48, 0.15], "O95": [11.3, 1.53, 8.46], "O96": [8.88, 1.99, 3.73], "O97": [5.07, 1.51, 5.2], "O98": [4.82, 5.72, 2.0], "O99": [5.89, 8.75, 10.04], "O100": [9.41, 8.8, 2.23], "O101": [2.19, 4.01, 6.08], "O102": [1.3, 2.78, 10.2], "O103": [5.44, 1.89, 2.43], "O104": [2.25, 9.48, 11.74], "O105": [10.28, 4.25, 9.87], "O106": [7.13, 4.12, 2.59], "O107": [8.41, 5.7, 6.88], "Ag108": [0.75, 2.35, 8.6]}}, "gap_in_hse06_ev": 5.15, "gap_in_r2scan_ev": 3.84, "levels": [{"charges": "0/−1", "above_valence_edge_in_hse06_ev": 2.12, "below_conduction_edge_in_hse06_ev": 3.03, "above_valence_edge_in_r2scan_ev": 1.32, "notes_on_hse06": ["Here the spin changes on the atoms beside the Ag, and hardly on the Ag itself."]}, {"charges": "−1/−2", "above_valence_edge_in_hse06_ev": 3.65, "below_conduction_edge_in_hse06_ev": 1.5, "above_valence_edge_in_r2scan_ev": 2.85}], "vertical_levels": [{"from_charge": "0", "to_charge": "−1", "above_valence_edge_in_hse06_ev": 3.29, "below_conduction_edge_in_hse06_ev": 1.86}, {"from_charge": "−1", "to_charge": "0", "above_valence_edge_in_hse06_ev": 1.02, "below_conduction_edge_in_hse06_ev": 4.13}, {"from_charge": "−1", "to_charge": "−2", "above_valence_edge_in_hse06_ev": 5.43, "below_conduction_edge_in_hse06_ev": -0.28, "notes_on_hse06": ["Here it lies within the conduction band."]}, {"from_charge": "−2", "to_charge": "−1", "above_valence_edge_in_hse06_ev": 2.37, "below_conduction_edge_in_hse06_ev": 2.78}], "states_in_hse06": [{"charge": "0", "unpaired_electrons": 1, "carriers": "on or beside the defect", "lowest_of_the_charges_tried_at_fermi_levels": "below 2.12 eV", "formation_energy_in_r2scan_ev": 7.44, "bonds_of_the_added_Ag": "O at 1.91, O at 1.96, O at 1.97, O at 2.04 Å", "atoms_with_most_spin": [{"atom": "O102", "spin": 0.9, "from_the_added_atom_angstrom": 2.0, "bonds": "Ag at 1.96, Ge at 1.98 Å"}], "other_minima": [{"uncorrected_energy_over_this_in_hse06_ev": 0.41, "unpaired_electrons": 1}, {"uncorrected_energy_over_this_in_hse06_ev": 0.64, "unpaired_electrons": 1}, {"uncorrected_energy_over_this_in_hse06_ev": 0.82, "unpaired_electrons": 1}, {"uncorrected_energy_over_this_in_hse06_ev": 0.99, "unpaired_electrons": 3}, {"uncorrected_energy_over_this_in_hse06_ev": 1.2, "unpaired_electrons": 3}], "unpaired_electrons_tried_in_either_method": [1, 3], "starts": {"HSE06": 8, "r²SCAN": 21}, "largest_force_ev_per_angstrom": 0.007, "relaxed_positions_of_atoms_that_moved_over_0.15_angstrom": {"Ge1": [6.56, 5.71, 2.82], "Ge2": [10.07, 6.08, 9.89], "Ge3": [8.76, 4.26, 5.97], "Ge4": [8.37, 0.83, 2.03], "Ge5": [1.07, 6.49, 10.07], "Ge6": [4.37, 7.56, 7.17], "Ge7": [7.32, 1.56, 9.09], "Ge8": [1.87, 1.95, 1.84], "Ge9": [11.25, 3.89, 1.12], "Ge10": [10.45, 9.99, 6.08], "Ge12": [5.15, -0.14, 10.33], "Ge14": [3.14, 2.37, 10.61], "Ge15": [10.5, 1.62, 6.5], "Ge16": [7.8, 9.43, 2.61], "Ge17": [9.92, 2.63, 3.76], "Ge18": [2.57, -0.27, 8.54], "Ge20": [9.32, 3.26, 10.54], "Ge21": [9.01, 7.28, 7.34], "Ge22": [11.79, 11.37, 1.01], "Ge24": [1.09, 9.6, 10.51], "Ge25": [5.93, 8.81, 11.84], "Ge26": [5.62, 4.09, 10.48], "Ge27": [6.37, 2.99, 1.54], "Ge28": [0.98, 5.21, 7.18], "Ge30": [6.07, 8.1, 4.73], "Ge31": [1.77, 9.4, 6.42], "Ge32": [1.09, 7.1, 4.58], "Ge33": [3.71, 6.99, 3.08], "Ge34": [3.85, 4.42, 6.08], "Ge35": [3.15, 7.92, 0.21], "O37": [11.04, 1.84, 4.84], "O38": [2.36, 1.38, 9.2], "O39": [7.28, 9.26, 4.26], "O40": [5.66, 8.45, 6.38], "O41": [2.75, 7.79, 1.88], "O42": [9.37, 2.9, 6.91], "O43": [4.83, 7.78, -0.12], "O44": [2.61, 10.94, 6.67], "O45": [9.76, 0.18, 1.26], "O46": [4.18, 3.97, 4.42], "O47": [9.49, 4.18, 4.38], "O48": [7.46, 7.05, 8.07], "O49": [-0.2, 4.07, 7.8], "O50": [7.74, 6.35, 1.71], "O51": [2.35, 6.38, 11.22], "O52": [8.49, 4.15, 0.0], "O53": [6.77, 6.53, 4.35], "O54": [-0.21, 5.47, 10.66], "O55": [4.72, 3.32, 7.12], "O56": [0.36, 8.09, 10.12], "O57": [7.06, 3.89, 5.89], "O58": [8.95, 1.77, 9.71], "O59": [11.03, 3.22, -0.5], "O60": [5.4, 10.44, 11.63], "O61": [4.49, 10.72, 8.87], "O62": [7.54, 1.88, 0.92], "O63": [2.47, 6.18, 4.03], "O64": [4.53, 8.26, 3.94], "O65": [0.73, 0.64, 1.98], "O66": [0.41, 6.35, 6.01], "O67": [4.79, 7.36, 8.83], "O68": [9.25, 8.8, 6.53], "O69": [6.89, 1.39, 7.4], "O70": [6.8, 0.06, 9.79], "O72": [0.13, 9.52, 1.99], "O73": [10.53, 5.45, 1.38], "O74": [6.59, 8.66, 1.62], "O75": [1.6, 10.32, 9.04], "O76": [2.8, 8.27, 7.26], "O77": [10.39, 2.74, 2.12], "O78": [10.23, 7.19, 8.58], "O79": [6.36, 5.64, 10.32], "O80": [3.93, 3.86, 10.05], "O81": [9.98, 11.6, 6.58], "O82": [4.67, 1.48, 10.68], "O83": [1.7, 6.05, 8.52], "O84": [11.88, 11.04, 11.13], "O85": [1.65, 8.76, 4.8], "O86": [10.56, 10.09, 4.34], "O87": [2.63, 1.9, 0.27], "O88": [4.34, 6.07, 6.26], "O89": [6.71, 3.13, 9.54], "O90": [1.03, 3.5, 1.81], "O91": [9.06, 6.69, 11.18], "O92": [7.57, 11.07, 2.15], "O93": [11.99, 9.64, 6.83], "O94": [5.67, 4.02, 0.36], "O95": [11.94, 1.55, 7.45], "O96": [8.55, 1.55, 3.61], "O97": [5.34, 1.57, 5.04], "O98": [4.88, 5.93, 2.36], "O99": [6.92, 8.44, 10.46], "O101": [2.18, 4.16, 6.48], "O102": [1.64, 3.57, 10.14], "O103": [5.09, 2.08, 2.26], "O104": [2.47, 9.33, 11.54], "O105": [9.43, 4.55, 9.36], "O106": [6.94, 4.01, 2.85], "O107": [9.18, 5.9, 6.31], "Ag108": [0.85, 2.61, 8.62]}}, {"charge": "−1", "unpaired_electrons": 0, "carriers": "on or beside the defect", "lowest_of_the_charges_tried_at_fermi_levels": "above 2.12 eV and below 3.65 eV", "formation_energy_in_r2scan_ev": 8.76, "correction_included_in_hse06_ev": 0.18, "bonds_of_the_added_Ag": "O at 1.91, O at 1.95, O at 2.00, O at 2.01 Å", "other_minima": [{"uncorrected_energy_over_this_in_hse06_ev": 0.13, "unpaired_electrons": 0}, {"uncorrected_energy_over_this_in_hse06_ev": 0.85, "unpaired_electrons": 2}], "unpaired_electrons_tried_in_either_method": [0, 2], "starts": {"HSE06": 4, "r²SCAN": 22}, "largest_force_ev_per_angstrom": 0.053, "relaxed_positions_of_atoms_that_moved_over_0.15_angstrom": {"Ge1": [6.6, 5.74, 2.85], "Ge2": [10.11, 6.05, 9.92], "Ge3": [8.76, 4.16, 6.03], "Ge4": [8.45, 0.83, 2.02], "Ge5": [1.14, 6.3, 10.08], "Ge6": [4.4, 7.54, 7.17], "Ge7": [7.28, 1.57, 9.17], "Ge9": [11.26, 3.86, 1.15], "Ge10": [10.41, 9.91, 6.08], "Ge12": [5.04, -0.06, 10.29], "Ge14": [3.1, 2.6, 10.51], "Ge15": [10.44, 1.49, 6.58], "Ge16": [7.82, 9.44, 2.56], "Ge17": [9.97, 2.56, 3.84], "Ge18": [2.49, -0.31, 8.54], "Ge20": [9.26, 3.25, 10.58], "Ge21": [9.0, 7.21, 7.37], "Ge22": [11.86, 11.36, 0.94], "Ge24": [1.07, 9.45, 10.47], "Ge25": [5.88, 8.91, 11.82], "Ge26": [5.7, 4.16, 10.56], "Ge27": [6.46, 3.01, 1.6], "Ge28": [0.96, 5.12, 7.18], "Ge30": [6.09, 8.14, 4.73], "Ge31": [1.74, 9.34, 6.45], "Ge32": [1.08, 7.05, 4.59], "Ge33": [3.73, 6.99, 3.1], "Ge34": [3.85, 4.43, 6.08], "Ge35": [3.15, 7.86, 0.21], "O36": [11.64, 7.53, 3.32], "O37": [11.03, 1.73, 4.93], "O38": [2.24, 1.27, 9.28], "O39": [7.28, 9.3, 4.21], "O40": [5.67, 8.47, 6.39], "O41": [2.77, 7.75, 1.88], "O42": [9.32, 2.79, 6.96], "O43": [4.83, 7.82, -0.14], "O44": [2.55, 10.9, 6.67], "O45": [9.84, 0.21, 1.23], "O46": [4.23, 3.96, 4.43], "O47": [9.54, 4.11, 4.46], "O48": [7.44, 7.07, 8.1], "O49": [-0.21, 4.01, 7.81], "O50": [7.78, 6.41, 1.74], "O51": [2.42, 6.28, 11.25], "O52": [8.48, 4.2, 0.05], "O53": [6.8, 6.57, 4.38], "O54": [-0.18, 5.36, 10.68], "O55": [4.7, 3.34, 7.16], "O56": [0.4, 7.9, 10.18], "O57": [7.06, 3.81, 5.89], "O58": [8.93, 1.74, 9.77], "O59": [10.95, 3.16, -0.43], "O60": [5.28, 10.53, 11.61], "O61": [4.43, 10.69, 8.85], "O62": [7.63, 1.92, 0.93], "O63": [2.49, 6.17, 4.05], "O64": [4.54, 8.28, 3.93], "O65": [0.87, 0.64, 1.73], "O66": [0.39, 6.27, 5.99], "O67": [4.8, 7.33, 8.83], "O68": [9.23, 8.68, 6.47], "O69": [6.81, 1.38, 7.5], "O70": [6.74, 0.08, 9.88], "O72": [0.18, 9.57, 2.04], "O73": [10.52, 5.41, 1.45], "O74": [6.58, 8.73, 1.58], "O75": [1.62, 10.12, 8.99], "O76": [2.81, 8.21, 7.22], "O77": [10.52, 2.69, 2.22], "O78": [10.22, 7.16, 8.6], "O79": [6.47, 5.72, 10.43], "O80": [4.06, 4.06, 10.09], "O81": [9.86, 11.49, 6.57], "O82": [4.61, 1.6, 10.38], "O83": [1.7, 6.04, 8.47], "O84": [11.83, 10.88, 11.07], "O85": [1.61, 8.73, 4.81], "O86": [10.55, 10.05, 4.34], "O87": [2.93, 2.1, 0.31], "O88": [4.39, 6.06, 6.24], "O89": [6.83, 3.19, 9.65], "O90": [1.05, 3.51, 1.75], "O91": [9.15, 6.71, 11.23], "O92": [7.64, 11.07, 2.07], "O93": [11.94, 9.56, 6.83], "O94": [5.72, 4.02, 0.44], "O95": [11.81, 1.37, 7.59], "O96": [8.59, 1.51, 3.61], "O97": [5.27, 1.53, 5.12], "O98": [4.92, 5.94, 2.39], "O99": [6.89, 8.54, 10.44], "O101": [2.18, 4.15, 6.4], "O102": [1.67, 3.55, 10.02], "O103": [5.26, 2.03, 2.37], "O104": [2.44, 9.26, 11.55], "O105": [9.41, 4.54, 9.4], "O106": [7.03, 4.06, 2.9], "O107": [9.13, 5.8, 6.38], "Ag108": [0.77, 2.5, 8.69]}}, {"charge": "−2", "unpaired_electrons": 1, "carriers": "on or beside the defect", "lowest_of_the_charges_tried_at_fermi_levels": "above 3.65 eV", "formation_energy_in_r2scan_ev": 11.61, "correction_included_in_hse06_ev": 0.89, "bonds_of_the_added_Ag": "O at 2.02, O at 2.10, O at 2.15, O at 2.23 Å", "atoms_with_most_spin": [{"atom": "Ag108", "spin": 0.5}, {"atom": "O95", "spin": 0.16, "from_the_added_atom_angstrom": 2.0, "bonds": "Ge at 1.68, Ag at 2.02 Å"}, {"atom": "O49", "spin": 0.15, "from_the_added_atom_angstrom": 2.1, "bonds": "Ge at 1.70, Ag at 2.15 Å"}, {"atom": "O102", "spin": 0.1, "from_the_added_atom_angstrom": 2.1, "bonds": "Ge at 1.83, Ge at 1.94, Ag at 2.10 Å"}], "unpaired_electrons_tried_in_either_method": [1], "starts": {"HSE06": 2, "r²SCAN": 14}, "largest_force_ev_per_angstrom": 0.02, "relaxed_positions_of_atoms_that_moved_over_0.15_angstrom": {"Ge1": [6.64, 5.79, 2.87], "Ge2": [10.22, 6.06, 10.0], "Ge3": [8.76, 4.11, 6.05], "Ge4": [8.53, 0.85, 1.89], "Ge5": [1.46, 5.67, 10.09], "Ge6": [4.33, 7.54, 7.15], "Ge7": [7.27, 1.57, 9.16], "Ge8": [2.03, 1.97, 1.52], "Ge9": [11.29, 3.77, 1.2], "Ge12": [5.07, -0.05, 10.26], "Ge14": [3.17, 2.63, 10.4], "Ge15": [10.34, 1.43, 6.81], "Ge16": [7.86, 9.49, 2.54], "Ge17": [10.11, 2.45, 3.94], "Ge18": [2.41, -0.22, 8.68], "Ge20": [9.14, 3.28, 10.61], "Ge21": [8.99, 7.14, 7.42], "Ge22": [11.88, 11.31, 0.79], "Ge24": [1.12, 9.12, 10.39], "Ge25": [5.93, 8.93, 11.78], "Ge26": [5.75, 4.19, 10.55], "Ge27": [6.47, 3.06, 1.57], "Ge28": [0.94, 5.13, 7.07], "Ge30": [6.08, 8.2, 4.73], "Ge31": [1.7, 9.42, 6.55], "Ge32": [1.15, 7.2, 4.6], "Ge33": [3.77, 7.06, 3.04], "Ge34": [3.74, 4.47, 5.94], "Ge35": [3.24, 7.73, 0.1], "O36": [11.73, 7.68, 3.29], "O37": [11.0, 1.6, 5.16], "O38": [2.31, 1.42, 9.26], "O39": [7.28, 9.34, 4.18], "O40": [5.6, 8.5, 6.37], "O41": [2.83, 7.77, 1.79], "O42": [9.2, 2.75, 7.05], "O43": [4.95, 7.79, -0.17], "O44": [2.47, 10.98, 6.79], "O45": [9.91, 0.41, 0.96], "O46": [4.18, 3.97, 4.3], "O47": [9.59, 3.99, 4.52], "O48": [7.38, 7.03, 8.05], "O49": [-0.37, 4.2, 7.64], "O50": [7.9, 6.47, 1.86], "O51": [2.65, 6.03, 11.32], "O52": [8.42, 4.28, 0.11], "O53": [6.79, 6.61, 4.41], "O54": [-0.12, 5.26, 10.77], "O55": [4.61, 3.42, 7.04], "O56": [0.8, 7.5, 9.99], "O57": [7.05, 3.8, 5.83], "O58": [8.93, 1.74, 9.76], "O59": [10.8, 3.1, -0.33], "O60": [5.35, 10.56, 11.6], "O61": [4.35, 10.68, 8.93], "O62": [7.66, 1.98, 0.89], "O63": [2.53, 6.3, 4.02], "O64": [4.58, 8.36, 3.85], "O65": [0.99, 0.61, 1.14], "O66": [0.46, 6.46, 6.0], "O67": [4.78, 7.29, 8.81], "O68": [9.2, 8.62, 6.53], "O70": [6.76, 0.04, 9.81], "O71": [2.78, 1.73, 3.11], "O72": [0.17, 9.93, 2.32], "O73": [10.53, 5.28, 1.62], "O74": [6.66, 8.74, 1.53], "O75": [1.51, 10.23, 9.11], "O76": [2.77, 8.27, 7.3], "O77": [10.97, 2.59, 2.46], "O78": [10.17, 7.2, 8.69], "O79": [6.51, 5.75, 10.43], "O80": [4.18, 4.04, 9.88], "O81": [9.72, 11.44, 6.72], "O82": [4.74, 1.64, 10.29], "O83": [1.92, 5.74, 8.39], "O84": [11.71, 10.23, 11.16], "O85": [1.64, 8.87, 4.88], "O87": [3.14, 2.15, 0.22], "O88": [4.3, 6.11, 6.16], "O89": [6.98, 3.21, 9.76], "O91": [9.31, 6.73, 11.36], "O92": [7.73, 11.1, 1.97], "O93": [11.9, 9.6, 6.92], "O94": [5.66, 4.03, 0.41], "O95": [11.59, 1.34, 7.93], "O96": [8.73, 1.46, 3.5], "O97": [5.2, 1.55, 5.08], "O98": [4.98, 5.99, 2.37], "O99": [6.91, 8.56, 10.38], "O101": [2.05, 4.17, 6.11], "O102": [1.74, 3.75, 10.19], "O103": [5.32, 2.03, 2.35], "O104": [2.54, 9.12, 11.41], "O105": [9.43, 4.59, 9.48], "O106": [7.04, 4.1, 2.86], "O107": [9.09, 5.77, 6.37], "Ag108": [0.5, 2.68, 8.88]}}]}